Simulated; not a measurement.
{"formula": "YSc2Pt", "space_group": "Cmcm", "property": "magnetic ground state among collinear orders", "method": {"name": "r²SCAN", "program": "dft", "known_error": "On metals with no moment on V to Ni or in an f shell in our tests, it told rightly whether a magnet has a net moment or is an antiferromagnet in 4 of 7, gave moments to 7 of 18 that have no magnetic order, and made weak magnets' moments several times too large. Its competing phases and elements may have used any of our builds. Put on one zero, their energies agreed within 0.13 meV per atom in nine of ten, but about one magnetic run in fifty ended in another state."}, "notes": ["The values leave out spin–orbit coupling."], "structure": {"cell": {"a": 4.506, "b": 11.365, "c": 7.464}, "sites": [["Y", "4c", 0, 0.0516, 0.25], ["Sc", "8f", 0, 0.3434, 0.0449], ["Pt", "4c", 0, 0.799, 0.25]], "relaxed_in": "r²SCAN", "starting_structure": "a calculated one from the Alexandria database"}, "values": {"magnetic_order": "none", "kind_of_order_is_decided_in_this_method": true, "net_moment_μB_per_formula_unit": 0.0}, "ground_state": {"method": "r²SCAN", "program": "dft", "energy_above_hull_meV_per_atom": 44}, "notes_on_the_results": {"notes": ["No lower state came from starting with parallel or opposed spins. The first, coarse run had moments, which died in the relaxation."]}}